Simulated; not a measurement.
{"formula": "LaAgSe2", "space_group": "Cc", "property": "spin–orbit splittings at the band edges", "method": {"name": "r²SCAN with spin–orbit coupling", "program": "dft", "known_error": "In our tests on 11 semiconductors with no atom heavier than tellurium, r²SCAN's split-off energies were typically 5% under the measured ones (in Carrier and Wei, arXiv:cond-mat/0403409), while its gaps are usually too narrow, and its spin splittings have had only one test against measurement (Sakano et al., arXiv:1205.3005)."}, "notes": ["The bands, and so the gap, were made self-consistent with spin–orbit coupling, with no atom moved.", "Coordinates of k are in the reciprocal axes of the conventional cell.", "The remaining notes are on the crystal's structure and ground state.", "r²SCAN+rVV10 puts Cu's and Ag's filled d levels too high, so such a compound's gap is typically 0.6 to 1.1 eV too narrow, and can close."], "caution": "The crystal's structure or ground state is in some doubt; see the notes after the results.", "structure": {"cell": {"a": 8.464, "b": 8.296, "c": 7.545, "beta": 123.3}, "sites": [["Ag", "4a", 0, 0.1503, 0], ["La", "4a", 0.1309, 0.3711, 0.6049], ["Se", "4a", 0.3656, 0.3759, 0.083], ["Se", "4a", 0.3828, 0.1099, 0.6328]], "relaxed_in": "r²SCAN+rVV10", "starting_structure": "a calculated one from the Alexandria database"}, "values": {"r²SCAN_gap_without_the_coupling_eV": 1.56, "r²SCAN_gap_with_the_coupling_eV": 1.56, "valence_top_at": "zone-boundary point k = (0, 1, 0)", "conduction_bottom_at": "Γ", "valence_spin_splitting_meV": 0, "valence_spin_splitting_coefficient_α_eV_Å": 0.06, "conduction_spin_splitting_meV": 0, "conduction_spin_splitting_coefficient_α_eV_Å": 0.1}, "ground_state": {"method": "r²SCAN+rVV10", "program": "dft", "energy_above_hull_meV_per_atom": 103, "magnetic_order": "none"}, "notes_on_the_results": {"notes": ["Without the coupling, neither edge is a threefold level that lies clear of the other bands, so no split-off energy is given.", "Spins at the valence edge: the band's two branches lie within 1 meV of each other. Near the zone-boundary point k = (0, 1, 0) they part by 2αk, with a linear coefficient α of 0.06 eV Å along [0 1 0], under 0.05 roughly along [1 0 2], and next to nothing at right angles to both. The spins mix Rashba's pattern with Dresselhaus's. Their component along any one axis makes up at most 75% of their squared length, with each direction of k weighted by its splitting squared. Rashba's pattern makes up 83% of the spins' squared length, with the same weights.", "Spins at the conduction edge: the band's two branches lie within 1 meV of each other. Near Γ they part by 2αk, with a linear coefficient α of 0.10 eV Å along [0 1 0], 0.07 roughly along [0 0 1], and next to nothing at right angles to both. The spins mix Rashba's pattern with Dresselhaus's. Their component along any one axis makes up at most 63% of their squared length, with each direction of k weighted by its splitting squared. Rashba's pattern makes up 80% of the spins' squared length, with the same weights.", "The remaining notes are on the crystal's structure and ground state.", "The crystal's relaxation moved far from the starting structure.", "Another structure of this formula, one built by analogy with a form of LaCuSe₂, in space group P2_1/c, lies 102 meV per atom below the crystal."]}, "run_times": {"this_property": ["r²SCAN single point, 2 runs (8 atoms): 8 s (45 k-points) and 21 s (180 k-points) on 4 vCPUs (AMD EPYC).", "r²SCAN single point with band energies, 2 runs (8 atoms, 45 k-points): 10 s (bands at 19 k-points) and 14 s (bands at 107 k-points) on 4 vCPUs (AMD EPYC).", "r²SCAN+SOC single point with band energies (8 atoms, 45 k-points, with a search for the band edges over many further k-points): 36 s on 16 vCPUs (AMD EPYC).", "Together these used 13 vCPU-minutes."]}}